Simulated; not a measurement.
{"material": "amorphous B₆₄Si₃₁Sr₅ oxide", "family": "silicate glasses and oxynitrides", "design": {"base": "B", "second": "Sr", "second_percent": 5, "third": "Si", "third_percent": 31, "fourth": null, "fourth_percent": 0, "nitrogen": 0}, "nominal_atomic_percent": {"B": 24.33, "O": 61.98, "Si": 11.79, "Sr": 1.9}, "method": "One cell of this glass, which learned potentials quenched from the melt and DFT then relaxed. One cell's values scatter about the glass's. Springs kept the hot anions from pairing. So fast a quench leaves more disorder than a real glass has, and the composition may really crystallise or unmix. VASP then calculated the cells in r²SCAN+rVV10 at one k-point, without spin. A cell counts as relaxed if no force is over 0.15 eV/Å. A learned potential proposes how the ions follow a strain or a field, and directions in which it slides are pinned. That can leave one cell's modulus a fifth too high. The moduli are Voigt's averages, an upper bound. Neighbours are counted within 1.32 times the cation's usual distance to its three nearest anions, and their means are over the cations. The mean bond length averages each kind of bond's median. The formation energy is from the elements' crystals and molecules, whose runs had their own cutoff and k-meshes, with no correction. The electrons' responses are plain r²SCAN's. The spectrum is of independent electrons on a finer mesh, with the empty bands raised by HSE06's shift. Tauc's line is fitted where α is 30,000 to 200,000 per cm, and no gap is given where it ends well below the cells' lowest transitions. The index is at 633 nm, from ε∞ in a finite field, with that spectrum's dispersion.", "check_against_measurements": {"summary": "Against measurements on dense films and bulk glasses of oxides and oxynitrides, this method's mean error, and its root-mean-square error in a change, were: density 1% low and 5% (45 cases); Young's modulus 18% low and 21% (29 cases); index 1% high and 3% (34 cases); dielectric constant κ 3% low and 37% (76 cases); Tauc gap 13% low and 23% (31 cases, and 1 with no value). Over amorphous materials of all sorts, they were 1% high and 2% for 50 bond lengths, and 1% high and 13% for 53 coordination numbers. No formation energy or thermal conductivity was compared.", "properties": {"density": {"bar": "met", "least_change_taken_as_resolved": "12%"}, "Young's modulus": {"bar": "missed, with an error in a change of 21% (23% among films), against a bar of 11% and 64% for predicting no change", "least_change_taken_as_resolved": "26%"}, "refractive index": {"bar": "missed, with an error in a change of 4.1% among films, against a bar of 3.5% and 19% for predicting no change", "least_change_taken_as_resolved": "7%"}, "dielectric constant κ": {"bar": "missed, with an error in a change of 37% (45% among films), against a bar of 15% and 90% for predicting no change", "least_change_taken_as_resolved": "57%"}, "Tauc gap": {"bar": "missed, with an error in a change of 23%, against a bar of 9% and 39% for predicting no change", "least_change_taken_as_resolved": "26%"}, "mean bond length": {"bar": "missed, with an error in a change of 2.7% among films, against a bar of 2% and 22% for predicting no change", "least_change_taken_as_resolved": "4%"}, "mean coordination number": {"bar": "missed, with an error in a change of 13% (15% among films), against a bar of 10% and 69% for predicting no change", "least_change_taken_as_resolved": "17%"}}}, "atoms_in_the_cell": {"B": 24, "O": 62, "Si": 12, "Sr": 2}, "density_g_per_cm3": 2.007, "youngs_modulus_gpa": 26.738, "mean_coordination": 3.526, "mean_bond_length_angstrom": 1.57, "formation_energy_ev_per_atom": -2.709, "static_dielectric_constant": 3.794, "refractive_index": 1.448, "tauc_gap_ev": 7.55, "bulk_modulus_gpa": 16.694, "shear_modulus_gpa": 10.842, "electronic_dielectric_constant": 2.074, "hse06_gap_between_levels_at_gamma_ev": 6.073, "failures": [], "structure_from_the_learned_potential": {"cubic_cell_side_angstrom": 11.323, "positions_angstrom": {"B": [[0.02, 7.142, 6.454], [2.227, 2.388, 5.962], [5.325, 2.392, 8.883], [1.419, 10.478, 7.686], [0.261, 6.559, 8.837], [5.622, 9.549, 4.264], [8.122, 1.694, 2.273], [10.381, 10.121, 3.7], [3.11, 9.511, 3.596], [8.6, 3.342, 4.064], [4.149, 7.708, 11.163], [8.079, 10.036, 10.932], [7.708, 3.016, 9.473], [10.722, 2.463, 7.556], [0.48, 4.312, 0.568], [5.211, 4.854, 8.923], [1.067, 9.116, 9.731], [6.594, 9.172, 6.455], [5.641, 9.498, 10.804], [4.157, 9.536, 1.363], [1.249, 5.506, 2.629], [1.655, 4.197, 4.485], [10.766, 3.247, 5.134], [2.259, 7.05, 10.004]], "O": [[5.289, 5.858, 7.974], [6.002, 9.957, 5.538], [7.3, 0.625, 2.436], [8.242, 4.536, 4.62], [8.994, 5.66, 2.499], [8.004, 5.477, 0.142], [5.658, 5.078, 10.219], [0.571, 6.476, 7.513], [1.353, 4.765, 1.522], [0.334, 3.918, 4.295], [7.646, 6.543, 6.825], [10.051, 1.334, 7.534], [8.596, 7.169, 4.513], [0.738, 7.217, 5.312], [11.167, 11.135, 4.181], [6.424, 6.124, 3.368], [9.683, 2.665, 4.55], [6.476, 9.626, 3.201], [9.898, 7.231, 0.609], [10.909, 8.87, 3.559], [7.275, 6.917, 9.327], [4.01, 8.123, 1.154], [1.254, 6.181, 9.734], [2.486, 3.598, 5.36], [10.124, 7.76, 6.595], [7.999, 9.08, 6.414], [7.893, 2.808, 3.028], [10.43, 7.118, 9.298], [8.04, 9.775, 1.03], [1.96, 1.471, 9.641], [3.463, 10.13, 2.325], [10.892, 1.26, 10.722], [10.489, 4.665, 0.521], [1.563, 1.429, 5.255], [5.927, 8.4, 7.37], [6.644, 2.197, 9.188], [2.258, 8.301, 3.449], [11.321, 3.001, 8.699], [4.402, 8.946, 4.143], [9.134, 1.669, 1.341], [6.798, 9.868, 10.272], [2.178, 5.177, 3.648], [1.037, 3.417, 11.057], [2.19, 8.368, 9.531], [0.272, 8.891, 10.811], [2.657, 10.989, 7.896], [3.329, 6.682, 10.748], [4.776, 3.615, 8.577], [0.778, 10.485, 6.492], [4.522, 1.286, 8.841], [11.037, 3.266, 6.449], [5.006, 8.337, 10.338], [8.61, 0.022, 10.545], [2.495, 10.454, 4.471], [9.018, 9.094, 10.215], [5.004, 10.183, 0.505], [0.654, 9.993, 8.749], [9.075, 10.33, 3.409], [2.703, 2.211, 7.208], [7.765, 4.328, 9.049], [8.709, 2.601, 10.267], [0.473, 6.594, 2.751]], "Si": [[10.177, 8.084, 10.619], [9.313, 1.348, 11.089], [0.763, 7.815, 3.792], [8.616, 7.579, 6.047], [7.242, 5.484, 10.08], [9.37, 5.748, 0.97], [7.931, 5.874, 3.715], [6.495, 6.957, 7.9], [0.6, 2.29, 10.003], [7.739, 10.384, 2.478], [1.218, 11.188, 5.047], [2.966, 1.182, 8.418]], "Sr": [[9.456, 10.543, 8.133], [4.237, 6.645, 3.212]]}}, "structure_relaxed_by_dft": {"cubic_cell_side_angstrom": 11.343, "positions_angstrom": {"B": [[11.33, 7.191, 6.474], [2.204, 2.376, 5.984], [5.328, 2.429, 8.891], [1.447, 10.477, 7.697], [0.271, 6.562, 8.854], [5.614, 9.569, 4.253], [8.123, 1.711, 2.264], [10.39, 10.143, 3.688], [3.096, 9.487, 3.573], [8.589, 3.37, 4.069], [4.191, 7.662, 11.177], [8.096, 10.052, 10.944], [7.729, 3.04, 9.462], [10.776, 2.434, 7.589], [0.493, 4.322, 0.578], [5.216, 4.901, 8.972], [1.093, 9.128, 9.769], [6.576, 9.212, 6.457], [5.668, 9.478, 10.81], [4.17, 9.497, 1.35], [1.24, 5.515, 2.643], [1.626, 4.2, 4.506], [10.763, 3.242, 5.159], [2.287, 7.032, 10.021]], "O": [[5.288, 5.907, 8.018], [5.978, 9.986, 5.532], [7.314, 0.634, 2.453], [8.221, 4.568, 4.616], [9.017, 5.672, 2.506], [8.061, 5.514, 0.125], [5.711, 5.124, 10.254], [0.557, 6.513, 7.518], [1.364, 4.772, 1.536], [0.3, 3.926, 4.314], [7.616, 6.592, 6.811], [10.144, 1.279, 7.579], [8.682, 7.189, 4.541], [0.665, 7.271, 5.308], [11.158, 11.149, 4.22], [6.478, 6.248, 3.381], [9.653, 2.69, 4.598], [6.478, 9.654, 3.199], [9.938, 7.263, 0.636], [10.952, 8.914, 3.484], [7.32, 6.955, 9.323], [4.053, 8.076, 1.154], [1.282, 6.169, 9.722], [2.451, 3.588, 5.377], [10.113, 7.816, 6.663], [7.985, 9.119, 6.411], [7.907, 2.831, 3.02], [10.47, 7.116, 9.352], [8.047, 9.806, 1.026], [1.955, 1.456, 9.665], [3.448, 10.094, 2.295], [10.91, 1.268, 10.755], [10.524, 4.689, 0.53], [1.573, 1.398, 5.272], [5.918, 8.448, 7.389], [6.657, 2.231, 9.163], [2.26, 8.262, 3.446], [0.004, 3.005, 8.731], [4.399, 8.948, 4.134], [9.112, 1.692, 1.31], [6.82, 9.869, 10.275], [2.151, 5.188, 3.68], [1.038, 3.423, 11.083], [2.21, 8.365, 9.596], [0.279, 8.923, 10.84], [2.678, 11.01, 7.914], [3.365, 6.647, 10.746], [4.772, 3.661, 8.634], [0.813, 10.463, 6.498], [4.524, 1.32, 8.845], [11.075, 3.226, 6.469], [5.048, 8.301, 10.351], [8.624, 0.021, 10.548], [2.463, 10.437, 4.432], [9.047, 9.105, 10.243], [5.013, 10.153, 0.488], [0.688, 9.979, 8.759], [9.079, 10.335, 3.405], [2.66, 2.214, 7.241], [7.801, 4.36, 9.055], [8.733, 2.602, 10.241], [0.442, 6.589, 2.759]], "Si": [[10.212, 8.105, 10.657], [9.322, 1.354, 11.084], [0.743, 7.83, 3.776], [8.622, 7.623, 6.069], [7.294, 5.524, 10.086], [9.412, 5.776, 0.981], [7.974, 5.928, 3.728], [6.491, 7.006, 7.921], [0.607, 2.288, 10.035], [7.742, 10.405, 2.478], [1.214, 11.184, 5.051], [2.964, 1.186, 8.44]], "Sr": [[9.478, 10.529, 8.152], [4.258, 6.608, 3.274]]}}, "run_times": ["melt and quench on the learned potential PET-MAD-S 1.6 (with VASP's single points, to correct its pressure), 6 runs (97 to 100 atoms): 5,917 to 6,437 s each on 4 vCPUs (AMD EPYC).", "r²SCAN+rVV10 relaxation in VASP, 6 runs (97 to 100 atoms): 285 to 1,532 s each on 16 vCPUs (AMD EPYC, Intel Xeon).", "r²SCAN response to a field in VASP, 4 runs (97 to 100 atoms): 977 to 2,973 s each on 16 vCPUs (AMD EPYC).", "r²SCAN+rVV10 force constants in VASP, 4 runs (97 to 100 atoms): 657 to 1,171 s each on 16 vCPUs (AMD EPYC).", "r²SCAN+rVV10 elastic constants in VASP, 5 runs (97 to 100 atoms): 674 to 1,476 s each on 16 vCPUs (AMD EPYC, Intel Xeon).", "HSE06 levels in VASP, 4 runs (97 to 100 atoms): 112 to 204 s each on 16 vCPUs (AMD EPYC, Intel Xeon).", "r²SCAN optical spectrum in VASP, 4 runs (97 to 100 atoms): 401 to 582 s each on 16 vCPUs (AMD EPYC, Intel Xeon).", "r²SCAN+rVV10 elastic constants in VASP, with no result: 1,255 s on 16 vCPUs (AMD EPYC).", "r²SCAN response to a field in VASP (again, by damped steps, as the Born charges had missed their sum rule) (100 atoms): 3,403 s on 16 vCPUs (AMD EPYC)."]}